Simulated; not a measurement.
{"formula": "WO3", "space_group": "P2_1/c", "property": "refractive index and optical absorption", "method": {"name": "r²SCAN by independent particles, moved to HSE06's gap, without excitons, local fields, phonons or spin–orbit coupling", "program": "dft", "known_error": "In our tests on 54 crystals with direct gaps over 1.2 eV, it missed the refractive index measured below the gap by 3% on average, while Abbe numbers were about a quarter too high, and absorption near the edge was often only half the measured."}, "notes": ["If p, d or f levels of W form a band edge, spin–orbit coupling mixes them, which can brighten a weak or forbidden transition, though not one that parity forbids, and can shrink the spread between polarisations.", "The onsets share the error of HSE06's gap. In our tests on 25 oxides of early transition metals to which it gave 2 to 4 eV, HSE06 missed the measured gap, mostly an edge of absorption, by 0.4 eV on average, and was usually too wide.", "Coordinates of k are in the reciprocal axes of the conventional cell.", "The remaining notes are on the crystal's structure and ground state.", "The gap in r²SCAN is typically 20 to 30% too narrow, by our tests."], "caution": "The crystal's structure or ground state is in some doubt; see the notes after the results.", "values": {"refractive_index_at_long_wavelengths": 2.25, "electronic_permittivity": 5.07, "refractive_index_at_589_nm": 2.35, "refractive_index_at_589_nm_by_polarisation": {"at 4° from a": 2.29, "along b": 2.32, "nearly perpendicular to the ab plane": 2.44}, "birefringence_at_long_wavelengths": 0.111, "birefringence_at_589_nm": 0.15, "abbe_number": 17, "onset_of_direct_absorption_at_1_per_μm_eV": 3.77, "onset_above_band_gap_eV": 0.9, "onset_of_direct_absorption_at_10_per_μm_eV": 4.05, "direct_absorption_at_589_nm_per_μm": 0, "efficiency_of_an_ideal_solar_cell_0.5_μm_thick_by_direct_absorption_percent": 0.8}, "measured": ["Measured on WO3 (phase not stated): electronic permittivity 5 (298 K, evaporated film).", "Measured on WO3 (phase not stated): refractive index 2 (at 2000 nm, thin-film databook value).", "Measured on WO3 (amorphous): refractive index 2.19 (film, at 550 nm, sputtered without substrate bias, low packing density).", "Measured on WO3 (phase not stated): refractive index 2.2 (film, at 500 nm, effective index, CVD at 400 C on Si(111), as-deposited, ellipsometry).", "Measured on WO3 (phase not stated): refractive index 2 (at 2000 nm, probably evaporated film)."], "structure": {"cell": {"a": 3.879, "b": 7.634, "c": 7.402, "beta": 89.95}, "sites": [["W", "4e", 0.0525, 0.2189, 0.2511], ["O", "4e", -0.0016, 0.2849, 1.0018], ["O", "4e", 0.0054, 0.5094, 0.7144], ["O", "4e", 0.4937, 0.7378, 0.2504]], "relaxed_in": "r²SCAN", "starting_structure": "a calculated one from the Materials Project"}, "ground_state": {"method": "r²SCAN", "program": "dft", "energy_above_hull_meV_per_atom": 5, "magnetic_order": "none"}, "notes_on_the_results": {"notes": ["Every transition is moved up by 0.89 eV, which makes the least direct gap 2.91 eV, as in HSE06. The band gap in HSE06 is 2.87 eV, and without phonons nothing is absorbed between the two.", "The transition across r²SCAN's least direct gap, at the zone-boundary point k = (0.5, 0, 0), is forbidden or nearly so: its Kane energy 2|p|²/m is under 0.01 eV. The first transition at that point whose mean Kane energy is 1 eV or more lies 1.06 eV higher.", "Direct absorption that is under 1 per μm, but can still matter in a thick piece, begins at the least direct gap of 2.91 eV.", "Some polarisation reaches 1 per μm at 3.65 eV, and at 4.46 eV all of them do, a spread of 0.81 eV.", "Up to 10 eV, the mean ε₂, smoothed, has a peak of 9.0 at 6.5 eV.", "Sunlight (AM1.5G) offers 2.6 mA/cm² above the band gap of 2.87 eV, of which a film 500 nm thick on a mirror, with no reflection at its front, absorbs 0.4. With only the radiative loss of a perfect absorber with that gap, a film's efficiency would be 0.8%.", "Spin–orbit coupling, which is left out, narrows the band gap by 0.06 eV, but hardly changes the least direct one.", "The remaining notes are on the crystal's structure and ground state.", "The crystal lies 5 meV per atom above another structure of this formula, a measured one (COD 2106293) in space group P-1."]}, "run_times": {"this_property": ["HSE06 single point (16 atoms, 54 k-points): 47 s on 16 vCPUs (Intel Xeon).", "r²SCAN single point with independent-particle optics, 2 runs (16 atoms, 72 k-points): 21 s (1 k-point for the optics, 44 empty bands) and 7.4 min (68 empty bands) on 4 vCPUs.", "Together these used 43 vCPU-minutes."]}}